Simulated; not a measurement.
{"formula": "Na2Ba6Si4O15", "space_group": "P2_1/c", "property": "elastic stiffness", "method": {"name": "r²SCAN, from the stresses under strains of about 1% with the atoms relaxed, at 0 K", "program": "dft", "known_error": "In our tests of r²SCAN on semiconductors and insulators without moments, the bulk modulus was typically 6% from the measured one (167 crystals), and the shear modulus 4%, mostly too high (57)."}, "notes": ["The constants are the independent ones, in Voigt's notation, with x along a and y in the plane of a and b.", "The first three moduli are a polycrystal's, as Hill's means of Reuss's and Voigt's bounds, and they give the sound speeds and the Debye temperature. The hydrostatic bulk modulus is a single crystal's, in the limit of zero pressure. The minimum conductivity is Cahill's estimate of what vibrations alone would carry in the same solid fully disordered, at high temperature, and isn't the crystal's.", "An elastically stable crystal can still have unstable vibrations.", "The remaining notes are on the crystal's structure and ground state.", "The gap in r²SCAN is typically 20 to 30% too narrow, by our tests."], "structure": {"cell": {"a": 9.537, "b": 7.864, "c": 11.515, "beta": 107.63}, "sites": [["Na", "4e", 0.3216, 0.2484, 0.3308], ["Ba", "4e", 0.0027, 0.505, 0.7748], ["Ba", "4e", 0.3326, 0.5213, 0.5836], ["Ba", "4e", 0.341, 0.0051, 0.5857], ["Si", "4e", 0.0363, 0.2098, 0.0096], ["Si", "4e", 0.3786, 0.7441, 0.3446], ["O", "2a", 0, 0, 0], ["O", "4e", 0.1182, 0.6914, 0.0264], ["O", "4e", 0.133, 0.2458, 0.9187], ["O", "4e", 0.1369, 0.2427, 0.1483], ["O", "4e", 0.2825, 0.5695, 0.3245], ["O", "4e", 0.2898, 0.5756, 0.8177], ["O", "4e", 0.487, 0.747, 0.487], ["O", "4e", 0.4869, 0.7369, 0.2564]], "relaxed_in": "r²SCAN", "starting_structure": "a calculated one from the Materials Project"}, "values": {"bulk_modulus_GPa": 82.4, "shear_modulus_GPa": 43.6, "young_modulus_GPa": 111, "poisson_ratio": 0.28, "elastically_stable": true, "elastic_constants_GPa": {"C11": 151, "C12": 59.8, "C13": 52.2, "C22": 136, "C23": 47.0, "C33": 141, "C44": 39.3, "C55": 43.0, "C66": 47.7, "C15": 4.6, "C25": 4.6, "C35": 1.4, "C46": 3.7}, "density_g_per_cm3": 4.93, "hydrostatic_bulk_modulus_GPa": 82.1, "bulk_modulus_bounds_GPa": [82.1, 82.7], "shear_modulus_bounds_GPa": [43.4, 43.8], "universal_anisotropy_index": 0.06, "bulk_over_shear_modulus": 1.89, "young_moduli_along_x_y_z_GPa": [116, 106, 116], "linear_compressibilities_along_x_y_z_per_TPa": [3.4, 4.39, 4.4], "longitudinal_sound_speed_km_per_s": 5.34, "transverse_sound_speed_km_per_s": 2.97, "mean_sound_speed_km_per_s": 3.31, "debye_temperature_K": 398, "minimum_lattice_thermal_conductivity_W_per_m_K": 1.0}, "ground_state": {"method": "r²SCAN", "program": "dft", "energy_above_hull_meV_per_atom": 0, "magnetic_order": "none"}, "run_times": {"this_property": ["r²SCAN relaxation in a fixed cell for the elastic constants, 9 runs (54 atoms, 24 k-points): from 20 s (5 steps) to 2.5 min (6 steps) on 16 vCPUs, summing to 9.7 min."]}}